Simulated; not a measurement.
{"property": "binding energies and charge levels of a defect pair", "host": "bulk hexagonal BN", "formula": "BN", "space_group": "P6_3/mmc", "defect": "a vacancy of B next to an interstitial H", "symbol": "v_B–H_i", "method": "The defects' values and the gaps are calculated by DFT, and not measured. The main ones are the hybrid HSE06's, with PBE0's and r²SCAN's beside them where those were obtained. The program is the DFT code (and for some runs version 0.2.0), a plane-wave PAW code, at 420 eV, with one mean-value k-point in each supercell. In every functional the cell is held at the measured lattice, and the host's sites and the distances between them are r²SCAN's. At each charge r²SCAN relaxed many starts in the small cell (sites, bonds made or broken, spins and random moves), and the best of those in the main cell. HSE06 then relaxed the best few at the charges that might be stable, with further starts where a carrier might settle on one atom. PBE0, whose gap is wider, relaxed HSE06's lowest states again. Charged cells have Kumagai and Oba's correction (Phys. Rev. B 89, 195205), by our own code, with the static permittivity. Band edges are the perfect crystal's in the same functional, a hybrid's from a coarse mesh plus r²SCAN's change to a fine one, and they aren't shifted to the measured gap. As a check of the size, r²SCAN's lowest structures were relaxed again in the large cell. There is no spin–orbit coupling, dispersion term or vibrational energy. Each run's spin is collinear and fixed. Open shells with no net spin were tried only on dangling bonds in a covalent crystal, or where some moments had turned over by themselves. Holes on separate anions were mostly tried only with parallel spins, so their net spin is undecided.", "known_error": "Against 60 measured levels of pairs, most of them in Si and none a deep one in an oxide, this method's HSE06 missed by 0.09 eV on average and by at most 0.42, so close levels or spins may be in the wrong order, and 14 of the 60 came out metastable or at or beyond a band's edge. Against 18 measured binding energies HSE06 missed by 0.21 eV on average and by at most 0.74, nearly always binding too strongly. Other functionals' values weren't checked against measurements. Levels in wide-gap oxides and nitrides are probably less sure, since they move with the share of exact exchange. The large cell moved about 95% of r²SCAN's levels and bindings by 0.09 eV or less, though it tends to move a layered host's further. Searching 61 defects again, with three times the random moves, found a lower state in HSE06 for 5 of them, by 0.2 to 0.5 eV, and at 7 of 183 stable charges.", "definitions": "The two parts are nearest neighbours of their kinds of site, and an interstitial lies beside its partner or on an atom beside it. A binding energy is the separate parts' energy less the pair's, so it's positive where they attract. At a fixed charge the parts share it in the cheapest way that their counted states allow, which may leave a hole (h⁺) or an electron (e⁻) to the crystal. At a given Fermi level each has its own stable charge, and electrons come and go at that level. A neutral defect is the lowest of its neutral state and its charged ones with their carriers given to the crystal, at the band's edge or self-trapped. Each charge has the lowest sites, shape and spin that were found for it, so a level may join states on unlike sites. Levels are thermodynamic. Stable charges, structures and unlabelled values are HSE06's. A level at or just beyond an edge is of a localised state, and may lie inside the real gap, above all where HSE06's is too narrow. Another functional's values are for the same charges, from its own valence band, and may lie outside its own gap. They're left out where no such state was obtained in it, or its lowest isn't counted. A state isn't counted if a carrier has over 30% of its weight spread on the far half of the atoms, so shallow, hydrogen-like levels are missing, and such a donor or acceptor shows as charged across the gap. Nor is one in which the host breaks down at an extreme charge, by joining its anions with more holes than the parts bring or by further atoms leaving their sites, though most that have a milder charge's shape do count, as do most pairs with v_O at +2. Such states weren't searched in full. A state's energy is its cell's less the perfect cell's, with its electrons exchanged at the valence band's top and no reservoir for its atoms. Its nearest atoms are in Å from its middle. An atom's moment is the spin in its share of the cell, which can be a neighbour's dangling bond's. A small v is a vacancy.", "notes_with_values_in_HSE06_unless_they_name_another_method": ["Some of these results are doubtful; see the notes after them."], "band_gap_eV": {"HSE06": 5.55, "PBE0": 6.3, "r2SCAN": 4.79}, "binding_energies": {"at_fixed_charge": [{"reaction": "v_B(-1) + H_i(+1) → v_B–H_i(0)", "binding_eV": {"HSE06": 3.5, "PBE0": 3.52, "r2SCAN": 3.38, "r2SCAN_in_the_large_cell": 3.42}}, {"reaction": "v_B(-1) + H_i(0) → v_B–H_i(-1)", "binding_eV": {"HSE06": 5.42, "PBE0": 5.43, "r2SCAN": 5.14, "r2SCAN_in_the_large_cell": 5.12}}, {"reaction": "v_B(-1) + H_i(-1) → v_B–H_i(-2)", "binding_eV": {"HSE06": 4.26, "PBE0": 4.26, "r2SCAN": 3.94, "r2SCAN_in_the_large_cell": 3.92}}], "by_fermi_level_in_HSE06": [{"fermi_level": "the valence band's top", "reaction": "v_B(0) + H_i(+1) + e⁻ → v_B–H_i(0)", "binding_eV": {"HSE06": 1.9}}, {"fermi_level": "mid-gap", "reaction": "v_B(-1) + H_i(+1) + e⁻ → v_B–H_i(-1)", "binding_eV": {"HSE06": 4.58}}, {"fermi_level": "the conduction band's bottom", "reaction": "v_B(-3) + H_i(-1) → v_B–H_i(-2) + 2 e⁻", "binding_eV": {"HSE06": 1.72}}], "between_neutral_defects_in_HSE06": {"binding_eV": {"HSE06": 5.52}, "with_their_carriers_in_the_crystal": []}}, "stable_charges_in_HSE06": [0, -1, -2], "charge_transition_levels": [{"transition": "(0/-1)", "above_valence_band_eV": {"HSE06": 1.7, "PBE0": 2.08, "r2SCAN": 1.14, "r2SCAN_in_the_large_cell": 1.19}, "below_conduction_band_in_HSE06_eV": 3.85}, {"transition": "(-1/-2)", "above_valence_band_eV": {"HSE06": 3.64, "PBE0": 4.01, "r2SCAN": 3.22, "r2SCAN_in_the_large_cell": 3.23}, "below_conduction_band_in_HSE06_eV": 1.91}], "parts_alone": {"v_B": {"stable_charges_in_HSE06": [0, -1, -2, -3], "charge_transition_levels": [{"transition": "(0/-1)", "above_valence_band_eV": {"HSE06": 1.6, "PBE0": 1.99, "r2SCAN": 1.06, "r2SCAN_in_the_large_cell": 1.1}, "below_conduction_band_in_HSE06_eV": 3.95}, {"transition": "(-1/-2)", "above_valence_band_eV": {"HSE06": 3.88, "PBE0": 4.26, "r2SCAN": 3.41, "r2SCAN_in_the_large_cell": 3.39}, "below_conduction_band_in_HSE06_eV": 1.67}, {"transition": "(-2/-3)", "above_valence_band_eV": {"HSE06": 4.68, "PBE0": 5.05, "r2SCAN": 4.32, "r2SCAN_in_the_large_cell": 4.21}, "below_conduction_band_in_HSE06_eV": 0.87}]}, "H_i": {"stable_charges_in_HSE06": [1, -1], "charge_transition_levels": [{"transition": "(+1/-1)", "above_valence_band_eV": {"HSE06": 3.05, "PBE0": 3.42, "r2SCAN": 2.46, "r2SCAN_in_the_large_cell": 2.46}, "below_conduction_band_in_HSE06_eV": 2.5}], "levels_of_metastable_charges_between": [{"transition": "(+1/0)", "above_valence_band_eV": {"HSE06": 3.61, "PBE0": 4.0, "r2SCAN": 2.9, "r2SCAN_in_the_large_cell": 2.89}, "below_conduction_band_in_HSE06_eV": 1.94}, {"transition": "(0/-1)", "above_valence_band_eV": {"HSE06": 2.48, "PBE0": 2.85, "r2SCAN": 2.02, "r2SCAN_in_the_large_cell": 2.03}, "below_conduction_band_in_HSE06_eV": 3.07}]}}, "states": [{"method": "HSE06", "charge": 1, "stable_for_fermi_levels_eV": null, "net_spin_μB": 1, "structure": "One B lies between the sites, with 3 N at 1.40 to 1.54 Å and 1 B at 1.83 Å. One H lies between the sites, with 1 N at 1.00 Å. A 3-fold site of B is empty, 1.63 Å from the B and 0.58 Å from the H. Those two atoms are 2.19 Å apart. Of the host's other atoms, these have drawn together: N–N from 2.50 to 1.40 Å. Its largest moments, in μB, are 0.41 on N and 0.33 on N.", "energy_eV": {"HSE06": 148.563}, "of_which_Kumagai_Oba_correction_eV": 0.279}, {"method": "HSE06", "charge": 0, "stable_for_fermi_levels_eV": [0.0, 1.7], "net_spin_μB": 2, "structure": "One H lies between the sites, with 1 N at 1.01 Å. A 3-fold site of B is empty, 0.51 Å from the H. Its largest moments, in μB, are 0.77 on N, 0.77 on N and 0.10 on H.", "energy_eV": {"HSE06": 147.781}, "of_which_Kumagai_Oba_correction_eV": 0, "nearest_atoms": ["H -0.23 -0.12 0.00", "N -1.10 -0.63 0.00", "N 1.66 -0.69 -0.01", "N 0.23 1.79 0.00"]}, {"method": "HSE06", "charge": -1, "stable_for_fermi_levels_eV": [1.7, 3.64], "net_spin_μB": 1, "structure": "One H lies between the sites, with 1 N at 1.02 Å. A 3-fold site of B is empty, 0.55 Å from the H. Its largest moments, in μB, are 0.43 on N and 0.42 on N.", "energy_eV": {"HSE06": 149.477}, "of_which_Kumagai_Oba_correction_eV": 0.383, "nearest_atoms": ["H -0.24 -0.14 0.00", "N -1.12 -0.65 0.00", "N 1.58 -0.58 0.00", "N 0.29 1.66 0.00"], "next_state_found": {"method": "HSE06", "higher_by_eV": {"HSE06": 0.59}, "net_spin_μB": 1, "structure": "One H lies between the sites, with 1 N at 1.02 Å. A 3-fold site of B is empty, 0.58 Å from the H. Of the host's other atoms, these have drawn together: B–N from 3.33 to 1.72 Å. Its largest moments, in μB, are 0.74 on N."}}, {"method": "HSE06", "charge": -2, "stable_for_fermi_levels_eV": [3.64, 5.55], "net_spin_μB": 0, "structure": "One H lies between the sites, with 1 N at 1.05 Å. A 3-fold site of B is empty, 0.50 Å from the H. Of the host's other atoms, these have drawn together: B–N from 3.33 to 1.63 Å.", "energy_eV": {"HSE06": 153.115}, "of_which_Kumagai_Oba_correction_eV": 1.438, "nearest_atoms": ["H 0.18 -0.17 -0.04", "N 1.14 -0.58 -0.01", "N -1.46 -0.55 0.08", "N -0.17 1.88 -0.93", "B -0.17 1.63 -2.53"], "next_state_found": {"method": "HSE06", "higher_by_eV": {"HSE06": 0.16}, "net_spin_μB": 0, "structure": "One H lies between the sites, with 1 N at 1.05 Å. A 3-fold site of B is empty, 0.48 Å from the H."}}], "search": {"charges_tried": [-4, -3, -2, -1, 0, 1, 2], "r2SCAN_relaxations_in_the_small_cell": 479, "r2SCAN_relaxations_in_the_main_cell": 38, "HSE06_relaxations": 15}, "host_crystal": {"lattice": "measured (Wyckoff, Crystal Structures, volume 1, 1963), with the atoms relaxed in r²SCAN", "primitive_cell_Å": ["2.5040 0.0000 0.0000", "-1.2520 2.1685 0.0000", "0.0000 0.0000 6.6610"], "atoms_Å": ["B 0.0000 1.4457 1.6652", "B 1.2520 0.7228 4.9958", "N 0.0000 1.4457 4.9958", "N 1.2520 0.7228 1.6652"], "static_permittivity_in_r2SCAN_xx_yy_zz": [6.2, 6.2, 3.1], "supercells": {"small": {"atoms": 96, "nearest_image_Å": 10}, "main": {"atoms": 168, "nearest_image_Å": 12.8, "matrix": [[-2, 3, -1], [-2, 3, 1], [5, 3, -1]], "k_point": [0.23, 0.27, 0.25]}, "large": {"atoms": 344, "nearest_image_Å": 15.9}}}, "notes_on_the_results": {"notes_with_values_in_HSE06_unless_they_name_another_method": ["v_B(-3) has a charge correction of 3.1 eV, so its energy is less sure.", "In r²SCAN, at some Fermi levels, the atoms of v_B are lower as another defect of charge +1, which isn't counted. There: One N lies 0.32 Å from a 3-fold site of B, with 2 N at 1.31 Å. A 3-fold site of N is empty, 1.64 Å from the N. Of the host's other atoms, these have drawn together: B–B from 2.50 to 2.00 Å.", "No state of H_i(-2) was found, as each relaxation that ended had changed it into other defects or distorted the whole cell."]}, "run_times": ["search of many r²SCAN relaxations, four at a time, in the small cell, 12 runs (95 to 97 atoms): 475 to 2,350 s each on 16 vCPUs (AMD EPYC).", "r²SCAN relaxation, in the main cell, 39 runs: 30 to 185 s each on 8 vCPUs (AMD EPYC).", "HSE06 band edges, in the primitive cell (4 atoms): 6 s on 32 vCPUs (AMD EPYC).", "r²SCAN band edges, in the primitive cell, 2 runs (4 atoms): 7 s each on 32 vCPUs (AMD EPYC).", "HSE06 relaxation, in the main cell, 16 runs: 5 to 16 s each on one H100.", "r²SCAN relaxation, in the large cell, 4 runs: 4 to 8 s each on one H100.", "PBE0 relaxation, in the main cell, 4 runs: 5 to 7 s each on one H100.", "PBE0 band edges, in the primitive cell (4 atoms): 7 s on 32 vCPUs (AMD EPYC)."]}